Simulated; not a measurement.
{"formula": "AlSbO3", "space_group": "P2_12_12_1", "property": "electric field gradients and quadrupole couplings", "method": {"name": "r²SCAN+rVV10", "program": "dft", "known_error": "In our tests on 74 crystals, 83 quadrupole couplings of various elements lay typically 10% from the measured ones, and within 25% four times in five, though small ones can be far off."}, "notes": ["The gradients are for atoms at rest. Vzz is the tensor's principal value of largest size. A coupling is the size of eQVzz/h, for the isotope's tabulated quadrupole moment Q (Stone, IAEA, INDC(NDS)-0833, 2021). A site's number counts its element's sites in the structure's order.", "Spin–orbit coupling is left out, which can move the gradients at and beside Sb. In our tests it moved some heavy elements' by next to nothing, and Bi's in Bi₂Se₃ by over half.", "The remaining notes are on the crystal's structure and ground state.", "The gap in r²SCAN+rVV10 is typically 20 to 30% too narrow, by our tests."], "caution": "The crystal's structure or ground state is in some doubt; see the notes after the results.", "structure": {"cell": {"a": 5.025, "b": 5.39, "c": 11.162}, "sites": [["Al", "4a", 0.2439, 0.0819, 0.4885], ["Sb", "4a", 0.2455, 0.4346, 0.191], ["O", "4a", 0.0943, 0.6511, 0.0495], ["O", "4a", 0.1058, 0.9606, 0.8482], ["O", "4a", 0.234, 0.1518, 0.0906]], "relaxed_in": "r²SCAN+rVV10", "starting_structure": "a calculated one from the Materials Project"}, "values": {"sites": {"Al": {"Vzz_1e21_V_per_m2": -1.85, "asymmetry": 0.18, "isotope": "27Al", "quadrupole_coupling_size_MHz": 6.56, "highest_NQR_line_MHz": 1.96}, "Sb": {"Vzz_1e21_V_per_m2": -43.4, "asymmetry": 0.56, "Vzz_axis": "at 47° to its shortest bond (to O)", "isotope": "121Sb", "quadrupole_coupling_size_MHz": 570, "highest_NQR_line_MHz": 162}, "O1": {"Vzz_1e21_V_per_m2": -6.67, "asymmetry": 0.56, "isotope": "17O", "quadrupole_coupling_size_MHz": 4.13, "highest_NQR_line_MHz": 1.18}, "O2": {"Vzz_1e21_V_per_m2": 6.91, "asymmetry": 0.1, "isotope": "17O", "quadrupole_coupling_size_MHz": 4.28, "highest_NQR_line_MHz": 1.28}, "O3": {"Vzz_1e21_V_per_m2": 9.13, "asymmetry": 0.22, "isotope": "17O", "quadrupole_coupling_size_MHz": 5.65, "highest_NQR_line_MHz": 1.68}}}, "ground_state": {"method": "r²SCAN+rVV10", "program": "dft", "energy_above_hull_meV_per_atom": 117, "magnetic_order": "none"}, "notes_on_the_results": {"notes": ["By Löwdin's projections, Sb's p orbital along the axis of Vzz holds 0.86 electrons, and the two across it 0.50 each on average. These counts move charge from anions to cations, so they compare only between sites with like neighbours, and to about 0.03 electron. In our tests such counts followed large changes of a gradient, but not always those of about 10%.", "The remaining notes are on the crystal's structure and ground state.", "The crystal's relaxation began in space group P2_1 with 20 atoms in the primitive cell, and ended within 0.03 Å of the higher symmetry of space group P2_12_12_1.", "Another structure of this formula, one from Alexandria in space group R-3, lies 116 meV per atom below the crystal."]}, "run_times": {"this_property": ["r²SCAN+rVV10 single point with electric field gradients (20 atoms, 128 k-points): 15 s on 16 vCPUs (AMD EPYC).", "r²SCAN+rVV10 single point (20 atoms, 128 k-points): 22 s on 16 vCPUs (AMD EPYC).", "Together these used 9.9 vCPU-minutes."]}}